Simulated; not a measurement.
{"step": "MoCl5* + Al* → MoCl4* + AlCl*", "covered_by": "Al*, 16 in the cell, or 14.3 a nm²", "face": "Mo(110)", "about": "Part of a network of reactions for the thermal atomic layer deposition of Mo on itself. The slab was cut from the crystal at rev-vdW-DF2's lattice (a = 3.149 Å), and is 6.7 Å thick, with its lowest 50% of atoms held. In rev-vdW-DF2's tests of this slab with Cl, CO and an adatom, a finer k-mesh than the energies' moved an energy of adsorption by up to 0.03 eV (1.5%), a wider cell (where the site was the same) by 0.02 eV (0.8%), and more held layers by 0.02 eV (0.9%), where the percentages are of those energies' mean size. ", "method": "Plane-wave PAW DFT in our DFT code. rev-vdW-DF2 made the structures and vibrations, from starts that learned potentials proposed, and r²SCAN+rVV10, optB88-vdW and RPBE are single points on those structures. optB88-vdW is close kin to rev-vdW-DF2, so their agreement shows little. RPBE has no dispersion, so it binds large fragments too weakly, to the slab and to each other. A star marks what is adsorbed. Energies are electronic, with no zero-point energy unless they say so. PET-MAD ran with D3 dispersion. The slab is Mo64, with its lowest 32 atoms held, in a cell of 1.12 nm² by 27.5 Å, with a dipole correction. Its k-mesh is 2×2 shifted for structures and 3×3 for energies, which are extrapolated from a Gaussian smearing of 0.2 eV. Each energy had a search for lower electronic states. rev-vdW-DF2's also tested for a magnet, and the other methods have spin only where it found one. In a bond or a structure the slab's atoms are marked (s) and the layer's (l), and z is from the slab's highest atom under the layer alone. Atoms count as bonded within 1.22 times the sum of their covalent radii plus 0.1 Å, and hollows of different stacking aren't told apart. Wavenumbers are with the slab held still, so by the reduced mass the stretch of a bond to one of its atoms is too low, by up to about half where that atom is much the lighter. The layer is held still too, so the stretch of a heavy atom's bond to one of its light atoms can be several times too low. The layer serves as the surface. Its atoms stay near their places in the lowest arrangement found in which all touch the slab, and none of the slab's moves by over about 1.8 Å. Each energy is taken against that layer alone. Whatever the equation names is added to the whole layer. Whether such a layer would form, or last at a process's temperature, isn't tested here. Each reactant and product is at its lowest found, in a cell of its own with the whole layer.", "the_layer_alone_in_rev-vdW-DF2": {"copies_by_their_bonds": {"Al to 3 Mo": 16}, "contacts_of_bonding_length_between_copies": {"Al–Al": 48}}, "search": "The learned potential PET-MAD began 18 scans and 40 guesses with the bonds half made, and refined the lowest. DFT tried 3 of its lowest paths, and a lower one may exist. Moves between sites are taken to be faster than the step.", "known_errors": ["Against 15 barriers of small molecules on Ru, Rh, Ir and NiAl, derived from measurements (three are those of functionals that match molecular beams, one of them RPBE), the mean absolute error was 0.41 eV (46% of the mean size) in rev-vdW-DF2, 0.50 (55%) in r²SCAN+rVV10, 0.35 (39%) in optB88-vdW and 0.16 (18%) in RPBE. On average rev-vdW-DF2 put the 7 from the gas 0.56 eV (77%) too low, the 5 splittings on the surface 0.29 eV (31%) too low and the 3 recombinations 0.28 eV (22%) too high. In rev-vdW-DF2, 29 differences between them of over 0.2 eV (0.87 on average) were 58% off, and 86% had the right sign. So rev-vdW-DF2 missed our pass mark (0.2 eV and 25%, with differences under 50% off and 85% right in sign). RPBE met it. Trends between faces are barely tested. No measured case had a halogen, a precursor or a large ligand, or was on Mo or a silicide.", "In all 26 whole reactions that were checked against tabulated enthalpies (of metal halides, carbonyls and RuO₄), all four methods put the way from the gaseous precursor to the film too far uphill, by a mean 1.6 to 1.9 eV a molecule (47% to 57% of the mean size). Their spread doesn't show this error, and how it's shared among the steps is unknown.", "That check is of clean faces. Among spectators only two values were checked, water's binding among O on Ru and CO's barrier to burning among O on Rh (with 0.44 of a layer, against the measured 0.5), and the mean absolute error was 0.18 eV (20% of the mean size) in rev-vdW-DF2, 0.33 (37%) in r²SCAN+rVV10, 0.18 (21%) in optB88-vdW and 0.27 (30%) in RPBE. These are too few for a pass.", "A lower arrangement may exist. A fragment that is no step's reactant has seldom had such a start.", "Of 161 random states and tops on covered faces, a search twice as long from another seed found one lower by over 0.1 eV for 29 (18%), by 1.12 eV at most, and only a higher one for 25. It found one for 1 of the 2 that had none.", "In 14 random cases with no spin in the narrower cells, VASP's r²SCAN+rVV10 gave the saddles' heights over their two ends within 0.008 eV of this program's on average (1.0% of their mean size), and 0.04 eV at worst."], "outcome": "The top is a saddle that was converged on DFT's forces, with a negative curvature along its mode. DFT relaxations from its two sides gave the structures before and after it. Those could stop at 0.05 eV/Å, so either may be a shelf and no true minimum.", "top_above_the_reactants_eV": {"covered": {"r²SCAN+rVV10": 1.0, "optB88-vdW": 0.72, "RPBE": 0.76}}, "rates": {"about": "By transition-state theory, at kT/h over the highest in free energy of the top and the two sides, with no tunnelling, diffusion or count of equivalent paths. Where two fragments meet, a constant is per site, and is to be multiplied by both coverages. The adsorbate's atoms vibrate harmonically on a rigid slab, with imaginary modes and those under 50 cm⁻¹ raised to that, which understates the entropy of what is loosely bound. They leave out the layer's own vibrations and the entropy of its arrangements. The products apart have no energy here, so no rise to them is counted.", "°C": [200, 300, 400], "forward": {"rev-vdW-DF2_zero_point_change_to_the_top_eV": -0.03, "rev-vdW-DF2_prefactor_over_the_top_at_300_°C_per_s": "1.8e+13", "log10_rate_constant_per_s": {"rev-vdW-DF2": [5.2, 6.7, 7.7], "r²SCAN+rVV10": [2.8, 4.7, 6.0], "optB88-vdW": [5.8, 7.2, 8.1], "RPBE": [5.4, 6.8, 7.8], "range": [3.0, 2.5, 2.1], "range_without_RPBE": [3.0, 2.5, 2.1]}}}, "in_rev-vdW-DF2": {"apart": {"MoCl5*": "Mo to 4 Al; Cl to 1 Al (×3); Cl to 2 Al", "Al*": "Al to 4 Al", "MoCl4*": "Mo to 4 Al; Cl to 1 Al (×4)"}, "along_the_path": {"before": {"eV_against_the_top_on_the_structures_mesh": -0.61, "parting_Mo1–Cl6_Å": 2.52, "forming_Cl6–Al7_Å": 3.95, "bonded": "Mo to 3 Al; Cl to 1 Al (×4); Al to 4 Al"}, "top": {"eV_against_the_top_on_the_structures_mesh": 0.0, "parting_Mo1–Cl6_Å": 3.28, "forming_Cl6–Al7_Å": 3.06, "bonded": "Mo to 3 Al; Cl to 1 Al (×3); Cl to 2 Al; Al to 4 Al"}, "after": {"eV_against_the_top_on_the_structures_mesh": -1.6, "parting_Mo1–Cl6_Å": 6.17, "forming_Cl6–Al7_Å": 2.12, "bonded": "Mo to 3 Al; Cl to 1 Al (×4); Al to 4 Al"}}, "at_the_top": {"bonds_to_the_slab_Å": {"Mo1–Al(l)": [2.6, 2.7, 2.73], "Cl2–Al(l)": [2.35], "Cl3–Al(l)": [2.45, 2.81], "Cl5–Al(l)": [2.43], "Cl6–Al(l)": [2.31], "Al7–Al(l)": [2.63, 2.65, 2.65, 3.07]}, "own_bonds_Å": {"Mo1–Cl2": 2.48, "Mo1–Cl3": 2.58, "Mo1–Cl4": 2.35, "Mo1–Cl5": 2.54}, "bader_charge_e": -2.97, "bader_charges_e": {"Mo1": 0.21, "Cl2": -0.71, "Cl3": -0.72, "Cl4": -0.52, "Cl5": -0.71, "Cl6": -0.8, "Al7": 0.27}, "work_function_eV": {"the_layer_alone": 4.59, "with_it": 5.39}, "moment_of_the_cell_μB": 0.98, "wavenumbers_cm-1": "85i 48 52 67 69 79 99 116 128 148 153 173 182 188 193 203 213 219 225 246 353", "structure_Å": "Mo1 0.00 0.00 4.25; Cl2 2.03 -1.41 4.48; Cl3 -1.78 -1.86 4.37; Cl4 -0.31 0.10 6.57; Cl5 0.80 2.40 4.53; Cl6 -3.10 1.08 4.33; Al7 -5.86 2.38 4.11; Al(l) -0.18 -1.60 2.08; Al(l) 1.51 0.76 2.11; Al(l) -1.15 0.93 2.11; Al(l) 2.64 -1.79 2.24; Al(l) -2.91 -1.75 2.20; Al(l) 0.90 3.40 2.32; Al(l) -3.96 0.91 2.20; Al(l) -6.68 0.74 2.23; Al(l) -7.29 3.52 2.20; Al(l) -4.46 3.61 2.24"}}, "notes": ["The equation's Al* is a further atom on the whole layer, which is often bound more weakly than the layer's own, and its coverage isn't the layer's. Handing the same piece to the layer's own atoms is another step, the plain splitting.", "The clean face's top is no saddle."], "doubts": ["Some of these results are doubtful; see the notes after them."], "notes_on_the_results": {"doubts": ["On PET-MAD 20 of 112 starts of MoCl5* broke up, so it may split as it lands. Its state is only the lowest that stayed whole.", "In rev-vdW-DF2 2 of 4 starts of MoCl5* on the clean face didn't stay as they were. The lowest of those became MoCl* + 4 Cl*, 1.61 eV below the given state, which may be short-lived.", "On PET-MAD 62 of 64 starts of MoCl5* on the clean face broke up, so it may split as it lands. Its state is only the lowest that stayed whole.", "On PET-MAD 29 of 112 starts of MoCl4* broke up, so it may split as it lands. Its state is only the lowest that stayed whole.", "In rev-vdW-DF2 4 of 5 starts of MoCl4* on the clean face didn't stay as they were. The lowest of those became MoCl2* + 2 Cl*, 0.98 eV below the given state, which may be short-lived.", "On PET-MAD 63 of 64 starts of MoCl4* on the clean face broke up, so it may split as it lands. Its state is only the lowest that stayed whole."]}, "run_times": ["a search for a fragment's layers with the learned potential PET-MAD (82 atoms): 610 s on 16 vCPUs (AMD EPYC).", "anneals by molecular dynamics, and relaxations with a learned potential, and not DFT (80 atoms): 119 s on one shared H100.", "relaxations with a learned potential, and not DFT (80 atoms): 1 s on one shared H100.", "rev-vdW-DF2 relaxation of a slab in our DFT code, 3 runs (80 atoms): 33 to 60 s each on 16 vCPUs (AMD EPYC).", "rev-vdW-DF2 single point on a slab in our DFT code, with a search for lower electronic states, 4 runs (80 to 87 atoms): 63 to 900 s each on 16 vCPUs (AMD EPYC, Intel Xeon).", "a search for a fragment's poses with the learned potential PET-MAD (86 atoms): 942 s on 16 vCPUs (AMD EPYC).", "a search for a step's saddles with the learned potential PET-MAD (87 atoms): 1,269 s on 16 vCPUs (AMD EPYC).", "rev-vdW-DF2 search for a saddle and its ends in our DFT code, with the learned potential PET-MAD choosing the steps (87 atoms): 7,864 s on 16 vCPUs (Intel Xeon).", "r²SCAN+rVV10 single point on a slab in our DFT code, with a search for lower electronic states, 2 runs (80 to 87 atoms): 371 to 456 s each on 16 vCPUs (AMD EPYC, Intel Xeon).", "optB88-vdW single point on a slab in our DFT code, with a search for lower electronic states, 2 runs (80 to 87 atoms): 86 to 716 s each on 16 vCPUs (AMD EPYC, Intel Xeon).", "RPBE single point on a slab in our DFT code, with a search for lower electronic states, 2 runs (80 to 87 atoms): 42 to 219 s each on 16 vCPUs (AMD EPYC).", "rev-vdW-DF2 force constants of an adsorbate by finite differences in our DFT code, 2 runs (87 atoms): 686 to 795 s each on 16 vCPUs (AMD EPYC)."]}